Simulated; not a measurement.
{"material": "amorphous Al₆₅Y₃₅ oxide", "family": "amorphous high-κ oxides", "design": {"base": "Al", "second": "Y", "second_percent": 35, "third": null, "third_percent": 0, "fourth": null, "fourth_percent": 0, "nitrogen": 0}, "nominal_atomic_percent": {"Al": 26.0, "O": 60.0, "Y": 14.0}, "method": "One cell of this glass, which learned potentials quenched from the melt and DFT then relaxed. One cell's values scatter about the glass's. Springs kept the hot anions from pairing. So fast a quench leaves more disorder than a real glass has, and the composition may really crystallise or unmix. VASP then calculated the cells in r²SCAN+rVV10 at one k-point, without spin. A cell counts as relaxed if no force is over 0.15 eV/Å. A learned potential proposes how the ions follow a strain or a field, and directions in which it slides are pinned. That can leave one cell's modulus a fifth too high. The moduli are Voigt's averages, an upper bound. Neighbours are counted within 1.32 times the cation's usual distance to its three nearest anions, and their means are over the cations. The mean bond length averages each kind of bond's median. The formation energy is from the elements' crystals and molecules, whose runs had their own cutoff and k-meshes, with no correction. The electrons' responses are plain r²SCAN's. The spectrum is of independent electrons on a finer mesh, with the empty bands raised by HSE06's shift. Tauc's line is fitted where α is 30,000 to 200,000 per cm, and no gap is given where it ends well below the cells' lowest transitions. The index is at 633 nm, from ε∞ in a finite field, with that spectrum's dispersion.", "check_against_measurements": {"summary": "Against measurements on dense films and bulk glasses of oxides and oxynitrides, this method's mean error, and its root-mean-square error in a change, were: density 1% low and 5% (45 cases); Young's modulus 18% low and 21% (29 cases); index 1% high and 3% (34 cases); dielectric constant κ 3% low and 37% (76 cases); Tauc gap 13% low and 23% (31 cases, and 1 with no value). Over amorphous materials of all sorts, they were 1% high and 2% for 50 bond lengths, and 1% high and 13% for 53 coordination numbers. No formation energy or thermal conductivity was compared.", "properties": {"density": {"bar": "met", "least_change_taken_as_resolved": "12%"}, "Young's modulus": {"bar": "missed, with an error in a change of 21% (23% among films), against a bar of 11% and 64% for predicting no change", "least_change_taken_as_resolved": "26%"}, "refractive index": {"bar": "missed, with an error in a change of 4.1% among films, against a bar of 3.5% and 19% for predicting no change", "least_change_taken_as_resolved": "7%"}, "dielectric constant κ": {"bar": "missed, with an error in a change of 37% (45% among films), against a bar of 15% and 90% for predicting no change", "least_change_taken_as_resolved": "57%"}, "Tauc gap": {"bar": "missed, with an error in a change of 23%, against a bar of 9% and 39% for predicting no change", "least_change_taken_as_resolved": "26%"}, "mean bond length": {"bar": "missed, with an error in a change of 2.7% among films, against a bar of 2% and 22% for predicting no change", "least_change_taken_as_resolved": "4%"}, "mean coordination number": {"bar": "missed, with an error in a change of 13% (15% among films), against a bar of 10% and 69% for predicting no change", "least_change_taken_as_resolved": "17%"}}}, "atoms_in_the_cell": {"Al": 26, "O": 60, "Y": 14}, "density_g_per_cm3": 3.972, "youngs_modulus_gpa": 126.81, "mean_coordination": 5.25, "mean_bond_length_angstrom": 2.029, "formation_energy_ev_per_atom": -3.461, "bulk_modulus_gpa": 117.831, "shear_modulus_gpa": 48.011, "failures": [], "structure_from_the_learned_potential": {"cubic_cell_side_angstrom": 10.682, "positions_angstrom": {"Al": [[2.499, 10.351, 6.992], [2.108, 0.321, 4.259], [9.119, 7.042, 6.207], [9.705, 1.7, 0.245], [8.194, 3.931, 2.064], [6.799, 4.547, 8.085], [9.609, 4.224, 9.87], [5.135, 1.02, 7.892], [2.118, 4.341, 10.296], [8.429, 1.525, 8.5], [7.939, 6.804, 9.401], [5.96, 1.904, 2.671], [1.131, 8.178, 5.382], [7.555, 8.709, 3.826], [4.955, 8.06, 2.105], [0.772, 5.062, 5.321], [0.516, 6.799, 10.588], [4.613, 9.267, 4.722], [4.362, 9.803, 9.737], [3.694, 10.542, 1.719], [0.899, 2.521, 5.121], [1.371, 10.678, 10.241], [3.904, 4.029, 8.279], [6.51, 0.731, 5.244], [8.328, 6.846, 1.386], [8.81, 1.064, 3.292]], "O": [[0.492, 5.001, 10.05], [6.551, 3.325, 1.698], [1.437, 0.866, 6.132], [5.411, 4.19, 9.307], [1.16, 7.533, 9.128], [2.46, 2.132, 4.166], [7.236, 0.72, 2.397], [4.547, 8.187, 9.0], [7.683, 7.652, 5.378], [1.127, 9.454, 4.224], [3.147, 5.5, 9.432], [4.04, 6.738, 1.478], [8.432, 5.561, 2.498], [7.084, 2.599, 8.21], [4.146, 5.087, 4.031], [9.131, 0.111, 7.783], [9.818, 5.483, 5.808], [6.269, 9.863, 4.46], [3.975, 9.224, 3.026], [1.703, 3.794, 6.254], [10.182, 2.514, 6.341], [0.963, 7.199, 1.574], [8.357, 8.478, 2.043], [2.245, 4.112, 1.328], [5.586, 0.487, 9.601], [0.823, 1.642, 10.679], [9.003, 9.887, 3.896], [8.795, 7.273, 7.88], [4.691, 1.335, 1.595], [2.109, 8.672, 6.713], [8.148, 1.264, 5.133], [0.671, 4.004, 3.915], [3.813, 10.545, 8.107], [4.4, 2.513, 7.341], [0.058, 1.306, 4.036], [6.871, 4.62, 6.28], [9.316, 3.423, 0.757], [8.223, 4.939, 9.155], [2.981, 10.225, 0.083], [9.805, 0.834, 1.782], [6.146, 7.588, 3.289], [4.045, 5.182, 6.912], [10.248, 8.409, 6.144], [5.612, 2.038, 4.405], [8.648, 2.898, 3.348], [0.02, 9.659, 0.04], [7.668, 8.773, 9.437], [6.236, 0.152, 6.878], [1.572, 6.564, 4.885], [5.228, 9.265, 0.788], [6.969, 6.654, 0.319], [2.605, 3.112, 9.147], [6.407, 6.42, 8.32], [4.791, 7.982, 5.964], [2.087, 0.304, 2.405], [8.133, 1.133, 10.256], [9.418, 6.927, 10.593], [1.244, 10.645, 8.475], [3.503, 10.479, 5.328], [9.771, 2.627, 9.065]], "Y": [[10.654, 9.359, 2.258], [3.914, 3.348, 5.306], [2.462, 5.825, 2.695], [1.14, 2.359, 2.251], [5.68, 6.171, 5.122], [0.988, 2.177, 8.024], [7.336, 9.946, 0.562], [10.113, 8.911, 8.69], [3.044, 7.068, 7.78], [5.034, 6.333, 10.233], [6.538, 8.543, 7.493], [8.562, 3.54, 5.391], [6.109, 2.425, 10.444], [9.928, 0.039, 5.736]]}}, "structure_relaxed_by_dft": {"cubic_cell_side_angstrom": 10.67, "positions_angstrom": {"Al": [[2.517, 10.354, 6.984], [2.119, 0.326, 4.253], [9.11, 7.035, 6.203], [9.69, 1.696, 0.236], [8.184, 3.934, 2.067], [6.777, 4.539, 8.069], [9.589, 4.212, 9.851], [5.157, 1.037, 7.895], [2.109, 4.324, 10.287], [8.408, 1.513, 8.485], [7.919, 6.789, 9.388], [5.953, 1.906, 2.67], [1.143, 8.175, 5.378], [7.546, 8.699, 3.82], [4.943, 8.043, 2.104], [0.78, 5.063, 5.325], [0.505, 6.785, 10.573], [4.611, 9.259, 4.721], [4.356, 9.799, 9.722], [3.694, 10.521, 1.709], [0.908, 2.522, 5.114], [1.366, 0.002, 10.225], [3.895, 4.024, 8.273], [6.51, 0.731, 5.24], [8.316, 6.834, 1.389], [8.806, 1.062, 3.291]], "O": [[0.482, 4.985, 10.047], [6.532, 3.342, 1.718], [1.453, 0.877, 6.122], [5.4, 4.182, 9.305], [1.145, 7.506, 9.101], [2.465, 2.137, 4.153], [7.23, 0.728, 2.387], [4.534, 8.185, 8.985], [7.681, 7.648, 5.369], [1.127, 9.454, 4.223], [3.133, 5.488, 9.419], [4.025, 6.723, 1.479], [8.447, 5.561, 2.516], [7.058, 2.585, 8.199], [4.138, 5.088, 4.028], [9.112, 0.097, 7.768], [9.814, 5.479, 5.814], [6.264, 9.855, 4.453], [3.968, 9.209, 3.028], [1.709, 3.795, 6.254], [10.176, 2.514, 6.334], [0.951, 7.189, 1.572], [8.339, 8.467, 2.043], [2.242, 4.098, 1.331], [5.595, 0.487, 9.604], [0.821, 1.645, 10.664], [8.998, 9.874, 3.888], [8.776, 7.272, 7.871], [4.693, 1.326, 1.591], [2.116, 8.678, 6.707], [8.149, 1.256, 5.123], [0.68, 4.012, 3.916], [3.825, 10.552, 8.102], [4.399, 2.515, 7.334], [0.058, 1.308, 4.034], [6.862, 4.607, 6.262], [9.271, 3.415, 0.741], [8.214, 4.93, 9.12], [2.973, 10.215, 0.076], [9.799, 0.835, 1.776], [6.137, 7.581, 3.284], [4.052, 5.174, 6.907], [10.248, 8.391, 6.139], [5.613, 2.035, 4.405], [8.649, 2.892, 3.338], [0.012, 9.652, 0.033], [7.631, 8.746, 9.441], [6.239, 0.15, 6.871], [1.589, 6.561, 4.887], [5.207, 9.251, 0.789], [6.961, 6.611, 0.321], [2.605, 3.099, 9.139], [6.388, 6.408, 8.304], [4.783, 7.977, 5.957], [2.091, 0.302, 2.399], [8.125, 1.123, 10.239], [9.398, 6.917, 10.583], [1.248, 10.636, 8.459], [3.512, 10.479, 5.324], [9.749, 2.614, 9.052]], "Y": [[10.649, 9.347, 2.251], [3.917, 3.351, 5.301], [2.45, 5.807, 2.7], [1.127, 2.358, 2.251], [5.675, 6.164, 5.12], [0.985, 2.179, 8.008], [7.324, 9.943, 0.562], [10.104, 8.902, 8.668], [3.036, 7.055, 7.759], [5.015, 6.334, 10.221], [6.524, 8.536, 7.495], [8.558, 3.537, 5.384], [6.108, 2.431, 10.454], [9.936, 0.035, 5.726]]}}, "run_times": ["melt and quench on the learned potential PET-MAD-S 1.6 (with VASP's single points, to correct its pressure), 5 runs (100 atoms): 6,286 to 7,058 s each on 4 vCPUs (AMD EPYC).", "r²SCAN+rVV10 relaxation in VASP, 6 runs (100 atoms): 210 to 749 s each on 16 vCPUs (AMD EPYC, Intel Xeon).", "r²SCAN response to a field in VASP, 4 runs (100 atoms): 878 to 1,642 s each on 16 vCPUs (AMD EPYC, Intel Xeon).", "r²SCAN+rVV10 force constants in VASP, 4 runs (100 atoms): 420 to 761 s each on 16 vCPUs (AMD EPYC, Intel Xeon).", "r²SCAN+rVV10 elastic constants in VASP, 6 runs (100 atoms): 852 to 1,061 s each on 16 vCPUs (AMD EPYC).", "HSE06 levels in VASP, 4 runs (100 atoms): 126 to 232 s each on 16 vCPUs (AMD EPYC, Intel Xeon).", "r²SCAN optical spectrum in VASP, 4 runs (100 atoms): 682 to 845 s each on 16 vCPUs (AMD EPYC).", "melt and quench on the learned potential PET-MAD-S 1.6 (100 atoms): 8,279 s on 4 vCPUs (AMD EPYC)."]}